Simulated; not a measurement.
{"formula": "SrAg9Zn2", "space_group": "I4_1/amd", "property": "Bader charges", "method": {"name": "r²SCAN, with Bader's analysis of the density", "program": "our DFT code", "known_error": "In our tests on over 100 crystals, our DFT code's and VASP's mean charges of an element differed by 0.01 e in the median, and by about 0.3 e at most, in perchlorates, where our DFT code's match a calculation with all the electrons."}, "notes": ["Sites are numbered by element in the order of the structure's list, and are given only where an element's atoms differ by 0.05 e or more.", "A Bader charge is not an oxidation state: in a salt it's usually smaller, and in an alloy it also counts how the atoms share the space.", "Our own script averages the atoms' charges, and gives any maximum of the density on a bond between two like atoms of a non-metal or metalloid to those atoms.", "Electrons between the atoms, as in an electride, count as an atom's unless the density has a maximum there."], "values": {"mean_charges_e": {"Sr": 1.46, "Ag": -0.22, "Zn": 0.25}, "charges_of_unlike_sites_e": {"Ag1": -0.16, "Ag2": -0.22}, "mean_basin_volumes_Å3": {"Sr": 20.0, "Ag": 19.9, "Zn": 14.3}}, "structure": {"origin_choice": 2, "cell": {"a": 11.225, "c": 7.223}, "sites": [["Sr", "4a", 0, 0.75, 0.125], ["Ag", "4b", 0, 0.25, 0.375], ["Ag", "32i", 0.1221, 0.0472, 0.1855], ["Zn", "8d", 0, 0, 0.5]], "relaxed_in": "r²SCAN", "starting_structure": "a calculated one from the Alexandria database"}, "ground_state": {"method": "r²SCAN", "program": "our DFT code", "energy_above_hull_meV_per_atom": 11, "magnetic_order": "none"}, "run_times": {"this_property": ["Our DFT code, r²SCAN single point with Bader charges (24 atoms, 256 k-points): 52 s on 16 vCPUs (Intel Xeon)."]}}